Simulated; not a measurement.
{"formula": "PrSiAs3", "space_group": "Pna2_1", "property": "band gap", "method": {"name": "HSE06, without phonons or spin–orbit coupling", "program": "our DFT code", "known_error": "In our tests HSE06 closed several narrow gaps, of up to 0.3 eV, and an optical one of 0.75 eV. A zero can also be false where the real crystal has a lower symmetry."}, "notes": ["The remaining notes are on the crystal's structure and ground state.", "Pr is calculated as trivalent, with its 4f electrons held in the core, so their moment and levels are left out. Its PAW file is pslibrary's, regenerated with an added f projector that was set by agreement with VASP."], "caution": "The crystal's structure or ground state is in some doubt; see the notes after the results.", "values": {"band_gap_eV": 0.0}, "structure": {"cell": {"a": 6.038, "b": 26.496, "c": 5.933}, "sites": [["Pr", "4a", 0.0176, 0.0907, 0.0005], ["Pr", "4a", 0.0171, 0.4042, 0.5], ["Si", "4a", 0.0671, 0.7939, 0.0796], ["Si", "4a", 0.1068, 0.2918, 0.0785], ["As", "4a", 0.0213, 0.7895, 0.4733], ["As", "4a", 0.0116, 0.3743, 0.9973], ["As", "4a", 0.0209, 0.1234, 0.4971], ["As", "4a", 0.0622, 0.2866, 0.4724], ["As", "4a", 0.2062, 0.5017, 0.2161], ["As", "4a", 0.2078, 0.5016, 0.7898]], "relaxed_in": "r²SCAN", "starting_structure": "a calculated one from the Materials Project"}, "ground_state": {"method": "r²SCAN", "program": "our DFT code", "energy_above_hull_meV_per_atom": 30, "band_gap_eV": 0.0, "magnetic_order_without_4f_moments": "none"}, "notes_on_the_results": {"notes": ["The remaining notes are on the crystal's structure and ground state.", "Learned potentials relaxed some other structures of this formula and put them higher, and DFT didn't calculate them, so one may still be lower."]}, "run_times": {"this_property": ["Our DFT code, HSE06 single point with band energies (40 atoms, 9 k-points, bands at 5 k-points): 9.3 min on 32 vCPUs (Intel Xeon)."]}}